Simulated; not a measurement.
{"formula": "LaNp4O12", "space_group": "P-1", "property": "electric field gradients and quadrupole couplings", "method": {"name": "r²SCAN+U (U = 1 eV on Np)", "program": "dft", "known_error": "In our tests on 74 crystals, none a known magnet or with a U, 83 quadrupole couplings lay typically 10% from the measured ones, but small ones can be far off, and in four salts with nearly degenerate d orbitals Fe's Mössbauer splittings were mostly 1.6 to 3 times too large."}, "notes": ["The gradients are for atoms at rest. Vzz is the tensor's principal value of largest size. A coupling is the size of eQVzz/h, for the isotope's tabulated quadrupole moment Q (Stone, IAEA, INDC(NDS)-0833, 2021). A site's number counts its element's sites in the structure's order.", "Spin–orbit coupling is left out, which can move the gradients at and beside Np. In our tests it moved some heavy elements' by next to nothing, and Bi's in Bi₂Se₃ by over half.", "The gradients are those of the magnetic state, whose order, uneven filling of the orbitals or slight distortion can give a site a gradient or an asymmetry that the structure's symmetry forbids. Where it makes a site's atoms differ, the largest is given. An NQR line leaves out the hyperfine field of that order, which would split it.", "The remaining notes are on the crystal's structure and ground state.", "The ground state's moments on neptunium are the spins alone, without the orbital moments that spin–orbit coupling brings. The real moments on neptunium, and their order, may be quite different, or they may vanish.", "With spin–orbit coupling a gap in r²SCAN+U is usually too narrow, so it needn't be nearer the real one than the gap without.", "r²SCAN+U can choose the wrong magnetic order, or give one to a crystal that really has none.", "With a U, an order of the f orbitals can distort a crystal far more than it really does."], "caution": "Some of these results are doubtful; see the notes after them.", "structure": {"cell": {"a": 7.182, "b": 7.217, "c": 7.221, "alpha": 109.7, "beta": 108.47, "gamma": 108.3}, "sites": [["La", "1a", 0, 0, 0], ["Np", "1b", 0, 0, 0.5], ["Np", "1c", 0, 0.5, 0], ["Np", "1d", 0.5, 0, 0], ["Np", "1h", 0.5, 0.5, 0.5], ["O", "2i", 0.0029, 0.7425, 0.3108], ["O", "2i", 0.2075, 0.1834, 0.416], ["O", "2i", 0.2157, 0.4299, 0.1692], ["O", "2i", 0.2405, 0.8144, 0.0466], ["O", "2i", 0.2602, 0.0541, 0.8241], ["O", "2i", 0.4394, 0.6962, 0.6932]], "relaxed_in": "r²SCAN+U (U = 1 eV on Np)", "starting_structure": "a calculated one from the Alexandria database"}, "values": {"sites": {"La": {"Vzz_1e21_V_per_m2": 9.44, "asymmetry": 0.63, "Vzz_axis": "at 82° to its shortest bond (to O)", "isotope": "139La", "quadrupole_coupling_size_MHz": 47.0, "highest_NQR_line_MHz": 9.65}, "Np1": {"Vzz_1e21_V_per_m2": null}, "Np2": {"Vzz_1e21_V_per_m2": null}, "Np3": {"Vzz_1e21_V_per_m2": null}, "Np4": {"Vzz_1e21_V_per_m2": null}, "O1": {"Vzz_1e21_V_per_m2": 4.61, "asymmetry": 0.39, "isotope": "17O", "quadrupole_coupling_size_MHz": 2.85, "highest_NQR_line_MHz": 0.832}, "O2": {"Vzz_1e21_V_per_m2": -4.23, "asymmetry": 0.75, "isotope": "17O", "quadrupole_coupling_size_MHz": 2.62, "highest_NQR_line_MHz": 0.722}, "O3": {"Vzz_1e21_V_per_m2": 3.11, "asymmetry": 0.59, "isotope": "17O", "quadrupole_coupling_size_MHz": 1.92, "highest_NQR_line_MHz": 0.544}, "O4": {"Vzz_1e21_V_per_m2": 2.94, "asymmetry": 0.94, "isotope": "17O", "quadrupole_coupling_size_MHz": 1.82, "highest_NQR_line_MHz": 0.486}, "O5": {"Vzz_1e21_V_per_m2": 3.37, "asymmetry": 0.54, "isotope": "17O", "quadrupole_coupling_size_MHz": 2.08, "highest_NQR_line_MHz": 0.595}, "O6": {"Vzz_1e21_V_per_m2": 3.56, "asymmetry": 0.35, "isotope": "17O", "quadrupole_coupling_size_MHz": 2.21, "highest_NQR_line_MHz": 0.647}}}, "ground_state": {"method": "r²SCAN+U", "program": "dft", "energy_above_hull_meV_per_atom": 62, "magnetic_order": "antiferromagnetic", "kind_of_order_is_decided_in_this_method": false}, "notes_on_the_results": {"notes": ["In 10²¹ V/m², Vzz comes out as −50.9 (asymmetry 0.26) at Np1, −42.1 (asymmetry 0.33) at Np2, −43.4 (asymmetry 0.58) at Np3 and −43.4 (asymmetry 0.25) at Np4. That isn't given as a value, since the f shell may be partly filled, and this calculation can't be relied on for which of its orbitals are filled.", "Where the asymmetry is near 1, Vzz's sign and axis say little.", "The remaining notes are on the crystal's structure and ground state.", "The crystal's relaxation began in space group I4/mmm with 17 atoms in the primitive cell, and didn't keep that symmetry.", "The magnetic order is undecided, since the lowest states are too close to rank with confidence.", "The electrons with a U may settle in several states, and this is the lowest that a search found in this cell.", "The ground state's band edges weren't searched for again with spin–orbit coupling, so its gap with that may be too wide."]}, "run_times": {"this_property": ["r²SCAN+U single point with electric field gradients (34 atoms, 90 k-points, spin-polarised): 4.3 min on 16 vCPUs (Intel Xeon)."]}}